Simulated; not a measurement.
{"formula": "CH4FrN3", "space_group": "Pnma", "property": "spin–orbit splittings at the band edges", "method": {"name": "r²SCAN with spin–orbit coupling", "program": "dft", "known_error": "In our tests on 11 semiconductors with no atom heavier than tellurium, r²SCAN's split-off energies were typically 5% under the measured ones (in Carrier and Wei, arXiv:cond-mat/0403409), while its gaps are usually too narrow, and its spin splittings have had only one test against measurement (Sakano et al., arXiv:1205.3005)."}, "notes": ["The bands, and so the gap, were made self-consistent with spin–orbit coupling, with no atom moved.", "The crystal has an inversion, which with time reversal keeps every level twofold, so no band's spins are split.", "Coordinates of k are in the reciprocal axes of the conventional cell.", "The remaining notes are on the crystal's structure and ground state.", "Nearly all the compounds of Fr from which the hull is built are copies of like elements' compounds, so a missing competing phase is likelier than usual.", "The gap in r²SCAN+rVV10 is typically 20 to 30% too narrow, by our tests."], "structure": {"cell": {"a": 7.154, "b": 7.262, "c": 7.911}, "sites": [["Fr", "4c", 0.0133, 0.25, 0.0829], ["C", "4c", 0.114, 0.25, 0.6319], ["N", "4c", 0.4725, 0.25, 0.9864], ["N", "8d", 0.1735, 0.0835, 0.6814], ["H", "8d", 0.0641, 0.6294, 0.5443], ["H", "8d", 0.2225, 0.6025, 0.268]], "relaxed_in": "r²SCAN+rVV10", "starting_structure": "a guess, made by putting other elements into another crystal's structure, with its cell estimated from like compounds, by learned potentials and a fit to DFT's volumes"}, "values": {"r²SCAN_gap_without_the_coupling_eV": 4.31, "r²SCAN_gap_with_the_coupling_eV": 4.32, "valence_top_at": "near k = (0, 0.26, 0)", "conduction_bottom_at": "Γ", "valence_spin_splitting_meV": 0, "valence_spin_splitting_coefficient_α_eV_Å": 0, "conduction_spin_splitting_meV": 0, "conduction_spin_splitting_coefficient_α_eV_Å": 0}, "ground_state": {"method": "r²SCAN+rVV10", "program": "dft", "energy_above_hull_meV_per_atom": 0, "magnetic_order": "none"}, "notes_on_the_results": {"notes": ["Without the coupling, neither edge is a threefold level that lies clear of the other bands, so no split-off energy is given."]}, "run_times": {"this_property": ["r²SCAN single point (36 atoms, 36 k-points): 20 s on 4 vCPUs (Intel Xeon).", "r²SCAN single point (36 atoms, 96 k-points): 12 s on 16 vCPUs (Intel Xeon).", "r²SCAN single point with band energies, 2 runs (36 atoms, 36 k-points): 10 s (bands at 11 k-points) and 20 s (bands at 35 k-points) on 16 vCPUs (Intel Xeon).", "r²SCAN+SOC single point with band energies (36 atoms, 36 k-points, with a search for the band edges over many further k-points): 16 min on 16 vCPUs (Intel Xeon).", "Together these used 4.4 vCPU-hours."]}}